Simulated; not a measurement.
{"property": "XPS core-level shifts at a defect", "host": "crystalline InGaZnO₄, with Ga and Zn ordered in rows", "formula": "InGaZnO4", "space_group": "P2/m", "defect": "Si on a site of Ga next to Zn on a site of Ga", "symbol": "Si_Ga–Zn_Ga(0)", "charge": 0, "series": ["Core-level shifts of Si in crystalline InGaZnO₄, with Ga and Zn ordered in rows", "Core-level shifts of the host's atoms around a guest on a site of Ga next to Zn on a site of Ga in crystalline InGaZnO₄, with Ga and Zn ordered in rows"], "method": "Every value is calculated by DFT, and not measured, in the plane-wave PAW program VASP 6.6.1. The cell has 168 sites, on a lattice from r²SCAN in our DFT code, with one mean-value k-point, a cutoff of 410 eV, a finer grid for the density than usual and the PAW files Ga_d_GW, In_d, O, Si_GW and Zn. The start is the lowest state of this charge in an earlier search of many sites, shapes and spins, in r²SCAN and HSE06. Its relaxation is in the meta-GGA r²SCAN, as a closed shell. That state's bonds, charges and core levels are used to choose at most three atoms, within 5.5 Å of the defect. On that structure, r²SCAN, the screened hybrid HSE06 and the GGA PBEsol give each one's binding energy as the difference of two total energies (ΔSCF), without and with a whole core hole. Its electron leaves the cell, the valence electrons relax, and the atoms and the other core electrons are held. The hole has no spin, and there is no spin–orbit coupling. Such an energy holds a constant of the PAW file, so only its shift is given, from a reference in the same supercell. Our own code aligns each cell with the perfect one by its far atoms' core levels, and takes out the potential of a charged defect's images, as Kumagai and Oba's point charges (Phys. Rev. B 89, 195205) in the crystal's calculated static permittivity. Bader charges are from critic2, with the smooth valence density summed in the whole density's basins, so they can differ from all-electron ones. The warm-ups start from neutral atoms' density, which in a charged cell draws a harmless warning from VASP's mixer (BRMIX).", "definitions": "A positive shift is to a higher binding energy. It's that between two peaks of one sample, with one Fermi level, in the limit of few defects. A defect that moves the Fermi level also moves all the peaks together, which isn't counted. A charged defect's own potential is counted, with no screening by free carriers or by a nearby defect of the other sign. The initial-state part is from the Kohn–Sham core level in the ground state, and the screening part is the rest, which is negative where the electrons screen the hole better than at the reference. The final state is the one that an SCF with a closed shell reached, and there are no satellites, widths or intensities. Few atoms lie beside a dilute defect, so a shift doesn't show that its peak could be seen. A small v is a vacancy.", "lab_check": "This method missed its lab check, whose mark was a mean miss of 25%. On 36 shifts of a host's atom with one or two known bonds changed, r²SCAN's mean miss was 0.63 eV, or 56% of the measured shifts' mean size (59% in HSE06 and 52% in PBEsol). Of the 34 that were measured at 0.3 eV or more, it gave 33 the right sign and 1 almost no shift, but it gave the smaller shift of Si–H in silicon the wrong sign. All are lines of O, C, Si, Ge or As, so no metal's line was checked, and none was measured at a lone defect in a bulk crystal. They are of the same bond at a surface, at an interface or in a film, where its strain, screening and charge differ. Our shift was too large in 13 of the 14 where our defect was charged (mostly O–H), and too small in 15 of the 22 where it was neutral. On 6 shifts between two forms of a guest, mostly in heavily doped or implanted samples, r²SCAN's mean miss was 2.55 eV (89%), with every sign right. Most of that miss is from two shifts in SiO₂ between forms of opposite charge, which it made about 2.5 times too large.", "known_error": "In our tests in r²SCAN, a cell about twice as large moved 35 shifts at 16 charged defects by a mean 0.02 eV (1.5% of their mean size) and at most 0.08, and 12 shifts at 6 neutral ones by a mean 0.04 eV (6%) and at most 0.15, at a deep defect in silicon. A cutoff of 600 eV with harder PAW files for the light elements moved 20 shifts by a mean 0.01 eV (0.7%). Like atoms' core levels in the perfect cells differ by up to 0.04 eV, and mostly by under 0.01, so a shift of under 0.1 eV means little. Searching 61 defects again, with three times the random moves, found a lower state at 7 of their 183 stable charges (4%).", "notes": ["In our tests on a few gas molecules, the frozen core of this PAW file for Si made Si 2p shifts about 10% larger than all-electron ΔSCF's in PySCF with bonds to F or Cl, and about 20% with bonds to O."], "lines": [{"line": "Si 2p", "atom": "Si1", "which": "the defect's own Si", "neighbours_in_r²SCAN": "4 O at 1.64 to 1.68 Å", "Bader_charge_in_r²SCAN_e": 3.2, "against": "the line of Si_Ga(+1) in the same crystal", "shift_eV": {"r²SCAN": -0.5, "HSE06": -0.51, "PBEsol": -0.48}, "agreement_between_methods": "The three methods agree on the sign. They span 0.03 eV, or 6% of their mean size.", "parts_in_r²SCAN_eV": {"initial_state": -0.51, "screening": 0.01}, "alignment_and_images_included_in_r²SCAN_eV": -0.32, "reference_sites_in_r²SCAN": [{"neighbours": "4 O at 1.64 to 1.67 Å", "Bader_charge_e": 3.2}]}, {"line": "Zn 2p", "atom": "Zn2", "which": "part of the defect itself, on no site of Zn's own or sharing one", "neighbours_in_r²SCAN": "5 O at 1.98 to 2.22 Å", "Bader_charge_in_r²SCAN_e": 1.34, "against": "the line of Zn in the perfect crystal", "shift_eV": {"r²SCAN": -0.03, "HSE06": -0.04, "PBEsol": -0.05}, "agreement_between_methods": "The three methods agree that it's within 0.1 eV of zero. They span 0.02 eV.", "parts_in_r²SCAN_eV": {"initial_state": -0.08, "screening": 0.05}, "alignment_and_images_included_in_r²SCAN_eV": -0.04, "reference_sites_in_r²SCAN": [{"neighbours": "5 O at 1.97 to 2.34 Å", "Bader_charge_e": 1.33}]}, {"line": "O 1s", "atom": "O3", "which": "the O whose bonds the defect changes most, or one of several such, which is on or near a site of its own, 1.6 Å from the nearest part of the defect", "neighbours_in_r²SCAN": "1 Si at 1.64 Å and 2 Zn at 2.03 to 2.13 Å", "Bader_charge_in_r²SCAN_e": -1.5, "against": "the line of O on the same kind of site in the perfect crystal", "shift_eV": {"r²SCAN": 0.26, "HSE06": 0.25, "PBEsol": 0.2}, "shift_from_the_mean_line_of_all_its_sites_eV": {"r²SCAN": 0.53, "HSE06": 0.52, "PBEsol": 0.47}, "agreement_between_methods": "The three methods agree on the sign. They span 0.06 eV, or 25% of their mean size.", "parts_in_r²SCAN_eV": {"initial_state": -0.08, "screening": 0.34}, "alignment_and_images_included_in_r²SCAN_eV": -0.04, "reference_sites_in_r²SCAN": [{"share": 0.25, "neighbours": "2 Ga at 1.88 to 2.15 Å and 2 Zn at 1.97 to 1.98 Å", "Bader_charge_e": -1.3, "shift_from_the_mean_eV": 0.07}, {"is_this_atom's": true, "share": 0.25, "neighbours": "2 Ga at 1.89 to 1.90 Å and 2 Zn at 1.99 to 2.34 Å", "Bader_charge_e": -1.3, "shift_from_the_mean_eV": 0.27}, {"share": 0.25, "neighbours": "1 Zn at 1.98 Å and 3 In at 2.15 to 2.17 Å", "Bader_charge_e": -1.28, "shift_from_the_mean_eV": -0.24}, {"share": 0.25, "neighbours": "1 Ga at 1.94 Å and 3 In at 2.21 to 2.23 Å", "Bader_charge_e": -1.3, "shift_from_the_mean_eV": -0.1}]}], "structure_in_r²SCAN": {"shape": "One Si lies on a 5-fold site of Ga, with 4 O at 1.64 to 1.68 Å. One Zn lies on a 5-fold site of Ga, with 5 O at 1.98 to 2.22 Å. Those two atoms are 3.30 Å apart.", "largest_force_eV_per_Å": 0.03, "triplet_above_the_closed_shell_at_this_structure_and_k_point_eV": 2.57, "nearest_and_most_shifted_atoms": {"columns": "atom, x, y and z (Å from the defect's middle), Bader charge (e), and initial-state shift (eV; Ga 2p, O 1s, Si 2p and Zn 2p) from its own site in the perfect crystal, or for one of the defect's own atoms from its reference", "rows": ["Si1 0.817 -1.425 0.139 +3.20 -0.51", "Zn2 -0.817 1.425 -0.139 +1.34 -0.08", "O3 -0.572 -0.685 -0.307 -1.50 -0.08", "O4 2.194 -0.619 -0.248 -1.51 +0.16", "O5 0.879 -3.049 -0.252 -1.49 +0.45", "O6 0.792 -1.422 1.817 -1.49 +0.40", "O7 0.853 2.416 -0.526 -1.29 -0.44", "O8 -2.513 2.456 -0.401 -1.29 -0.52", "O9 -0.842 1.418 1.872 -1.28 -0.27", "O10 -0.806 1.409 -2.354 -1.29 -0.34", "O11 0.879 -1.398 -2.549 -1.29 -0.51", "Ga12 0.797 2.366 -2.545 +1.93 -0.20", "Zn13 -2.499 2.374 -2.627 +1.34 -0.27", "Zn14 -0.820 -0.492 -2.730 +1.33 -0.21", "Ga15 2.466 -4.207 -0.134 +1.93 +0.27", "Zn16 2.441 1.413 -0.065 +1.34 +0.04", "Zn17 -0.844 -4.224 -0.093 +1.33 +0.28", "O18 4.007 -1.398 -2.334 -1.30 +0.27"]}, "references": {"Si_Ga(+1)": "One Si lies 0.30 Å from a 5-fold site of Ga, with 4 O at 1.64 to 1.67 Å."}, "primitive_cell_Å": ["6.6346 0.0248 0.0275", "-1.6479 2.8543 0.0000", "1.6985 0.9806 8.6074"], "supercell_matrix": [[-2, -3, 1], [0, 3, -1], [-1, -3, -1]], "nearest_image_Å": 13.2}, "run_times": ["r²SCAN relaxation in VASP, with core levels and a triplet's single point, 2 runs (168 atoms): 1,553 to 2,417 s each on 16 vCPUs (AMD EPYC, Intel Xeon).", "r²SCAN relaxation of the perfect cell in VASP, with core levels (168 atoms): 1,183 s on 16 vCPUs (AMD EPYC).", "r²SCAN single point in VASP, and its Bader charges in critic2, 3 runs (168 atoms): 760 to 1,030 s each on 16 vCPUs (AMD EPYC).", "r²SCAN single points without a core hole and with each, in VASP, from a semilocal warm-up, 4 runs (168 atoms): 1,094 to 3,331 s each on 16 vCPUs (AMD EPYC).", "HSE06 single point without a core hole, in VASP, from a semilocal warm-up, 3 runs (168 atoms): 2,490 to 3,777 s each on 16 vCPUs (AMD EPYC, Intel Xeon).", "HSE06 single point with a core hole, in VASP, from a semilocal warm-up, 9 runs (168 atoms): 2,747 to 3,979 s each on 16 vCPUs (AMD EPYC, Intel Xeon).", "PBEsol single points without a core hole and with each, in VASP, from a semilocal warm-up, 4 runs (168 atoms): 739 to 3,202 s each on 16 vCPUs (AMD EPYC).", "PBEsol single point without a core hole, in VASP, from a semilocal warm-up (168 atoms): 293 s on 16 vCPUs (AMD EPYC)."]}